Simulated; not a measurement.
{"formula": "Cr2V4O13", "space_group": "P2_1/c", "property": "Bader charges", "method": {"name": "r²SCAN+U (U = 1 eV on Cr and 1 eV on V), with Bader's analysis of the density", "program": "our DFT code", "known_error": "In our tests on over 100 crystals, our DFT code's and VASP's mean charges of an element differed by 0.01 e in the median, and by about 0.3 e at most, in perchlorates, where our DFT code's match a calculation with all the electrons."}, "notes": ["Sites are numbered by element in the order of the structure's list, and are given only where an element's atoms differ by 0.05 e or more.", "A Bader charge is not an oxidation state: in a salt it's usually smaller, and in an alloy it also counts how the atoms share the space.", "Our own script averages the atoms' charges, and gives any maximum of the density on a bond between two like atoms of a non-metal or metalloid to those atoms.", "The remaining notes are on the crystal's structure and ground state.", "A crystal with this formula and space group has been made, but this one began from another, predicted structure, and needn't have the same arrangement of atoms.", "In our tests on oxides, the gap in r²SCAN with a U missed measured ones by 0.5 eV on average, and was about as often too wide as too narrow.", "r²SCAN+U can choose the wrong magnetic order, or give one to a crystal that really has none."], "caution": "The crystal's structure or ground state is in some doubt; see the notes after the results.", "values": {"mean_charges_e": {"Cr": 1.99, "V": 2.32, "O": -1.02}, "charges_of_unlike_sites_e": {"O1": -0.97, "O2": -0.97, "O3": -0.99, "O4": -0.99, "O5": -1.06, "O6": -1.12, "O7": -1.11, "O8": -1.05, "O9": -1.07, "O10": -0.99, "O11": -0.97, "O12": -0.98, "O13": -0.97}, "mean_basin_volumes_Å3": {"Cr": 7.6, "V": 7.7, "O": 16.1}}, "structure": {"cell": {"a": 8.318, "b": 9.309, "c": 14.592, "beta": 103.25}, "sites": [["Cr", "4e", 0.0685, 0.0054, 0.244], ["Cr", "4e", 0.4448, 0.4981, 0.7665], ["V", "4e", 0.1096, 0.271, 0.4203], ["V", "4e", 0.2054, 0.2083, 0.656], ["V", "4e", 0.2852, 0.7085, 0.3409], ["V", "4e", 0.4955, 0.7146, 0.579], ["O", "4e", 0.0351, 0.6118, 0.6294], ["O", "4e", 0.0963, 0.1213, 0.3578], ["O", "4e", 0.0938, 0.1111, 0.7136], ["O", "4e", 0.0975, 0.6372, 0.3224], ["O", "4e", 0.0984, 0.2283, 0.5366], ["O", "4e", 0.2463, 0.1201, 0.2076], ["O", "4e", 0.2653, 0.6114, 0.803], ["O", "4e", 0.3048, 0.1498, 0.9239], ["O", "4e", 0.3733, 0.7929, 0.9637], ["O", "4e", 0.3882, 0.1302, 0.6647], ["O", "4e", 0.4204, 0.6111, 0.6513], ["O", "4e", 0.4, 0.6188, 0.2814], ["O", "4e", 0.4804, 0.1184, 0.3803]], "relaxed_in": "r²SCAN+U (U = 1 eV on Cr and 1 eV on V)", "starting_structure": "a calculated one from the Materials Project"}, "ground_state": {"method": "r²SCAN+U", "program": "our DFT code", "energy_above_hull_meV_per_atom": 0, "magnetic_order": "antiferromagnetic"}, "notes_on_the_results": {"notes": ["The basins leave out 7% of the cell, where the density is under 0.001 electrons per bohr³.", "The remaining notes are on the crystal's structure and ground state.", "The crystal's relaxation moved far from the starting structure."]}, "run_times": {"this_property": ["Our DFT code, r²SCAN+U single point with Bader charges (76 atoms, 36 k-points, spin-polarised): 15 min on 16 vCPUs (Intel Xeon)."]}}